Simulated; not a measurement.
{"material": "amorphous Mg₀.₈B₀.₂O₁.₁ on GaN", "family": "amorphous insulators on GaN and silicon carbide", "design": {"channel": "GaN", "host": "Mg", "guest": "B", "share": 0.2, "nitrogen": 0}, "what": "one periodic stack of amorphous Mg₀.₈B₀.₂O₁.₁ and GaN(0001), with two interfaces", "formula": "Ga120Mg56B14H18N120O86", "method": "Quenched from the melt with the learned potential PET-MAD, and partly relaxed in r²SCAN with the channel's inner planes held. The barriers use this stack's line-up, HSE06 edges for the channel, and dielectric-dependent PBE0 edges for the vibrating glass. The channel is two mirrored halves, whose backs are capped with hydrogen and face each other across a gap.", "check_against_measurements": {"summary": "Barriers for holes were compared with 18 photoemission values from three groups, mostly of simple oxides on GaN. A change of insulator within one group's values was 0.63 eV off, against 1.03 eV for predicting no change, but among the metal oxides alone it was hardly better than predicting no change. Barriers for electrons failed the same check (1.6 eV off, no better than no change), and oxynitrides, the interface's own dipole and the other properties are unchecked.", "properties": {"barrier for holes": {"bar": "missed, with an error in a change of 0.63 eV, where 0.5 was allowed and predicting no change gives 1.03", "least_change_taken_as_resolved": "0.65 eV"}}, "failed": {"barrier for electrons": "an error in a change of 1.63 eV, against a bar of 0.50 and 1.60 for predicting no change"}}, "known_limit": "Against 12 measured cases on GaN and SiC, ten of this method's conduction edges were within about 0.8 eV, as often high as low. MgO's was about 3 eV too low, and that of an oxide of Al and Ti 1.5 eV too high. So a change in the barrier for electrons between insulators was no better than predicting none.", "caveats": ["By our own rule, a cell is partly crystallised if its cations' strongest Bragg peak is over half a perfect crystal's. Glassy ones have 0.15 to 0.4 of it, and some lie between.", "The hybrid's gaps of these glasses can miss those of real films by about 2 eV either way. Silica's is 9.9 eV against a measured 8.9 (Afanas'ev and Stesmans, 2000), and MgO's barriers on GaN are 2.3 eV for holes and 0.1 for electrons, against a measured 1.2 and 2.8 (Supardan and colleagues, 2019)."], "why_null": "On GaN, this method put the conduction edge about 3 eV too low for MgO, and 1.5 eV too high for an oxide of Al and Ti, so it gives no barrier for electrons for insulators like those.", "against_photoemission": "This very pair wasn't compared. In the check's MgO on GaN, the insulator's conduction edge over the channel's valence edge is 2.91 eV below one group's measured value, and the barrier for holes is 1.12 eV above one group's measured value. This design may miss by another amount.", "quench_ps": 13.8, "partly_crystallised": false, "strongest_bragg_peak_of_the_cations": 0.14, "barriers_ev": {"electrons": null, "holes": 1.676}, "r2scan_gap_at_one_k_point_ev": 1.422, "largest_force_left_ev_angstrom": 0.305, "structure_from_learned_potential": {"lattice_angstrom": [[9.567, 5.524, 0.0], [-9.567, 5.524, 0.0], [0.0, 0.0, 47.534]], "sites_fractional": [["Ga", 0.9954, 0.5022, 0.5904], ["Ga", 0.1644, 0.8337, 0.5904], ["Ga", 0.9952, 0.9994, 0.591], ["Ga", 0.164, 0.3314, 0.5904], ["Ga", 0.3306, 0.6668, 0.5904], ["Ga", 0.3305, 0.1651, 0.5918], ["Ga", 0.495, 0.5014, 0.5911], ["Ga", 0.6628, 0.835, 0.5887], ["Ga", 0.5011, 0.9967, 0.5888], ["Ga", 0.661, 0.3335, 0.5905], ["Ga", 0.83, 0.6665, 0.5913], ["Ga", 0.8322, 0.1719, 0.59], ["N", 0.1636, 0.6674, 0.5767], ["N", 0.3339, 0.9991, 0.5774], ["N", 0.1634, 0.1649, 0.5774], ["N", 0.329, 0.4986, 0.5769], ["N", 0.4965, 0.8307, 0.5755], ["N", 0.4949, 0.3348, 0.5771], ["N", 0.6642, 0.6678, 0.5776], ["N", 0.8299, 0.0025, 0.5768], ["N", 0.6635, 0.1675, 0.5765], ["N", 0.8283, 0.5006, 0.5767], ["N", 0.9967, 0.8326, 0.5772], ["N", 0.0003, 0.3367, 0.5769], ["Ga", 0.1663, 0.6668, 0.5359], ["Ga", 0.3333, 0.0, 0.536], ["Ga", 0.1665, 0.1665, 0.5361], ["Ga", 0.3329, 0.4998, 0.5359], ["Ga", 0.4992, 0.8327, 0.535], ["Ga", 0.4992, 0.3335, 0.5362], ["Ga", 0.6664, 0.6663, 0.536], ["Ga", 0.8334, 0.0006, 0.5357], ["Ga", 0.6665, 0.1671, 0.5356], ["Ga", 0.8328, 0.5002, 0.5358], ["Ga", 0.9995, 0.833, 0.5361], ["Ga", 0.0005, 0.3341, 0.5358], ["N", 0.0, 0.5, 0.5222], ["N", 0.1667, 0.8333, 0.5222], ["N", 0.0, 0.0, 0.5222], ["N", 0.1667, 0.3333, 0.5222], ["N", 0.3333, 0.6667, 0.5222], ["N", 0.3333, 0.1667, 0.5222], ["N", 0.5, 0.5, 0.5222], ["N", 0.6667, 0.8333, 0.5222], ["N", 0.5, 0.0, 0.5222], ["N", 0.6667, 0.3333, 0.5222], ["N", 0.8333, 0.6667, 0.5222], ["N", 0.8333, 0.1667, 0.5222], ["Ga", 0.0, 0.5, 0.481], ["Ga", 0.1667, 0.8333, 0.481], ["Ga", 0.0, 0.0, 0.481], ["Ga", 0.1667, 0.3333, 0.481], ["Ga", 0.3333, 0.6667, 0.481], ["Ga", 0.3333, 0.1667, 0.481], ["Ga", 0.5, 0.5, 0.481], ["Ga", 0.6667, 0.8333, 0.481], ["Ga", 0.5, 0.0, 0.481], ["Ga", 0.6667, 0.3333, 0.481], ["Ga", 0.8333, 0.6667, 0.481], ["Ga", 0.8333, 0.1667, 0.481], ["N", 0.1667, 0.6667, 0.4675], ["N", 0.3333, 1.0, 0.4675], ["N", 0.1667, 0.1667, 0.4675], ["N", 0.3333, 0.5, 0.4675], ["N", 0.5, 0.8333, 0.4675], ["N", 0.5, 0.3333, 0.4675], ["N", 0.6667, 0.6667, 0.4675], ["N", 0.8333, 1.0, 0.4675], ["N", 0.6667, 0.1667, 0.4675], ["N", 0.8333, 0.5, 0.4675], ["N", 0.0, 0.8333, 0.4675], ["N", 1.0, 0.3333, 0.4675], ["Ga", 0.1667, 0.6667, 0.4263], ["Ga", 0.3333, 1.0, 0.4263], ["Ga", 0.1667, 0.1667, 0.4263], ["Ga", 0.3333, 0.5, 0.4263], ["Ga", 0.5, 0.8333, 0.4263], ["Ga", 0.5, 0.3333, 0.4263], ["Ga", 0.6667, 0.6667, 0.4263], ["Ga", 0.8333, 1.0, 0.4263], ["Ga", 0.6667, 0.1667, 0.4263], ["Ga", 0.8333, 0.5, 0.4263], ["Ga", 0.0, 0.8333, 0.4263], ["Ga", 1.0, 0.3333, 0.4263], ["N", 0.0, 0.5, 0.4129], ["N", 0.1667, 0.8333, 0.4129], ["N", 0.0, 0.0, 0.4129], ["N", 0.1667, 0.3333, 0.4129], ["N", 0.3333, 0.6667, 0.4129], ["N", 0.3333, 0.1667, 0.4129], ["N", 0.5, 0.5, 0.4129], ["N", 0.6667, 0.8333, 0.4129], ["N", 0.5, 0.0, 0.4129], ["N", 0.6667, 0.3333, 0.4129], ["N", 0.8333, 0.6667, 0.4129], ["N", 0.8333, 0.1667, 0.4129], ["Ga", 0.0, 0.5, 0.3717], ["Ga", 0.1667, 0.8333, 0.3717], ["Ga", 0.0, 0.0, 0.3717], ["Ga", 0.1667, 0.3333, 0.3717], ["Ga", 0.3333, 0.6667, 0.3717], ["Ga", 0.3333, 0.1667, 0.3717], ["Ga", 0.5, 0.5, 0.3717], ["Ga", 0.6667, 0.8333, 0.3717], ["Ga", 0.5, 0.0, 0.3717], ["Ga", 0.6667, 0.3333, 0.3717], ["Ga", 0.8333, 0.6667, 0.3717], ["Ga", 0.8333, 0.1667, 0.3717], ["N", 0.1667, 0.6667, 0.3582], ["N", 0.3333, 1.0, 0.3582], ["N", 0.1667, 0.1667, 0.3582], ["N", 0.3333, 0.5, 0.3582], ["N", 0.5, 0.8333, 0.3582], ["N", 0.5, 0.3333, 0.3582], ["N", 0.6667, 0.6667, 0.3582], ["N", 0.8333, 1.0, 0.3582], ["N", 0.6667, 0.1667, 0.3582], ["N", 0.8333, 0.5, 0.3582], ["N", 0.0, 0.8333, 0.3582], ["N", 1.0, 0.3333, 0.3582], ["H", 0.3333, 1.0, 0.3368], ["H", 0.1667, 0.1667, 0.3368], ["H", 0.3333, 0.5, 0.3368], ["H", 0.5, 0.8333, 0.3368], ["H", 0.6667, 0.6667, 0.3368], ["H", 0.6667, 0.1667, 0.3368], ["H", 0.8333, 0.5, 0.3368], ["H", 0.0, 0.8333, 0.3368], ["H", 1.0, 0.3333, 0.3368], ["Ga", 0.0045, 0.5077, 0.9982], ["Ga", 0.1667, 0.8342, 0.9968], ["Ga", 0.9916, 0.9998, 0.0002], ["Ga", 0.1669, 0.3318, 0.9966], ["Ga", 0.3391, 0.6677, 0.9986], ["Ga", 0.3372, 0.1596, 0.9996], ["Ga", 0.4994, 0.4934, 0.9985], ["Ga", 0.6694, 0.8334, 0.0091], ["Ga", 0.4996, 0.9977, 0.0024], ["Ga", 0.6727, 0.3395, 0.001], ["Ga", 0.8349, 0.6692, 0.9985], ["Ga", 0.8367, 0.1742, 0.0064], ["N", 0.1729, 0.6712, 0.012], ["N", 0.3305, 0.9945, 0.0141], ["N", 0.1674, 0.1631, 0.011], ["N", 0.335, 0.4985, 0.0122], ["N", 0.5015, 0.8323, 0.0144], ["N", 0.4989, 0.329, 0.0134], ["N", 0.6649, 0.6629, 0.0134], ["N", 0.8321, 0.0027, 0.0173], ["N", 0.6644, 0.1678, 0.0148], ["N", 0.8393, 0.5069, 0.0139], ["N", 0.0007, 0.837, 0.0124], ["N", 0.0081, 0.3425, 0.0138], ["Ga", 0.1672, 0.6676, 0.0535], ["Ga", 0.3313, 0.9988, 0.0548], ["Ga", 0.1672, 0.1669, 0.0536], ["Ga", 0.3334, 0.4996, 0.0535], ["Ga", 0.4977, 0.8326, 0.0559], ["Ga", 0.4996, 0.3325, 0.0545], ["Ga", 0.6665, 0.663, 0.0553], ["Ga", 0.8351, 0.0013, 0.0574], ["Ga", 0.6654, 0.1672, 0.0556], ["Ga", 0.8351, 0.5012, 0.0545], ["Ga", 0.0007, 0.8336, 0.0538], ["Ga", 0.0039, 0.3374, 0.0548], ["N", 0.0, 0.5, 0.0681], ["N", 0.1667, 0.8333, 0.0681], ["N", 0.0, 0.0, 0.0681], ["N", 0.1667, 0.3333, 0.0681], ["N", 0.3333, 0.6667, 0.0681], ["N", 0.3333, 0.1667, 0.0681], ["N", 0.5, 0.5, 0.0681], ["N", 0.6667, 0.8333, 0.0681], ["N", 0.5, 0.0, 0.0681], ["N", 0.6667, 0.3333, 0.0681], ["N", 0.8333, 0.6667, 0.0681], ["N", 0.8333, 0.1667, 0.0681], ["Ga", 0.0, 0.5, 0.1093], ["Ga", 0.1667, 0.8333, 0.1093], ["Ga", 0.0, 0.0, 0.1093], ["Ga", 0.1667, 0.3333, 0.1093], ["Ga", 0.3333, 0.6667, 0.1093], ["Ga", 0.3333, 0.1667, 0.1093], ["Ga", 0.5, 0.5, 0.1093], ["Ga", 0.6667, 0.8333, 0.1093], ["Ga", 0.5, 0.0, 0.1093], ["Ga", 0.6667, 0.3333, 0.1093], ["Ga", 0.8333, 0.6667, 0.1093], ["Ga", 0.8333, 0.1667, 0.1093], ["N", 0.1667, 0.6667, 0.1227], ["N", 0.3333, 1.0, 0.1227], ["N", 0.1667, 0.1667, 0.1227], ["N", 0.3333, 0.5, 0.1227], ["N", 0.5, 0.8333, 0.1227], ["N", 0.5, 0.3333, 0.1227], ["N", 0.6667, 0.6667, 0.1227], ["N", 0.8333, 1.0, 0.1227], ["N", 0.6667, 0.1667, 0.1227], ["N", 0.8333, 0.5, 0.1227], ["N", 0.0, 0.8333, 0.1227], ["N", 1.0, 0.3333, 0.1227], ["Ga", 0.1667, 0.6667, 0.1639], ["Ga", 0.3333, 1.0, 0.1639], ["Ga", 0.1667, 0.1667, 0.1639], ["Ga", 0.3333, 0.5, 0.1639], ["Ga", 0.5, 0.8333, 0.1639], ["Ga", 0.5, 0.3333, 0.1639], ["Ga", 0.6667, 0.6667, 0.1639], ["Ga", 0.8333, 1.0, 0.1639], ["Ga", 0.6667, 0.1667, 0.1639], ["Ga", 0.8333, 0.5, 0.1639], ["Ga", 0.0, 0.8333, 0.1639], ["Ga", 1.0, 0.3333, 0.1639], ["N", 0.0, 0.5, 0.1774], ["N", 0.1667, 0.8333, 0.1774], ["N", 0.0, 0.0, 0.1774], ["N", 0.1667, 0.3333, 0.1774], ["N", 0.3333, 0.6667, 0.1774], ["N", 0.3333, 0.1667, 0.1774], ["N", 0.5, 0.5, 0.1774], ["N", 0.6667, 0.8333, 0.1774], ["N", 0.5, 0.0, 0.1774], ["N", 0.6667, 0.3333, 0.1774], ["N", 0.8333, 0.6667, 0.1774], ["N", 0.8333, 0.1667, 0.1774], ["Ga", 0.0, 0.5, 0.2186], ["Ga", 0.1667, 0.8333, 0.2186], ["Ga", 0.0, 0.0, 0.2186], ["Ga", 0.1667, 0.3333, 0.2186], ["Ga", 0.3333, 0.6667, 0.2186], ["Ga", 0.3333, 0.1667, 0.2186], ["Ga", 0.5, 0.5, 0.2186], ["Ga", 0.6667, 0.8333, 0.2186], ["Ga", 0.5, 0.0, 0.2186], ["Ga", 0.6667, 0.3333, 0.2186], ["Ga", 0.8333, 0.6667, 0.2186], ["Ga", 0.8333, 0.1667, 0.2186], ["N", 0.1667, 0.6667, 0.232], ["N", 0.3333, 1.0, 0.232], ["N", 0.1667, 0.1667, 0.232], ["N", 0.3333, 0.5, 0.232], ["N", 0.5, 0.8333, 0.232], ["N", 0.5, 0.3333, 0.232], ["N", 0.6667, 0.6667, 0.232], ["N", 0.8333, 1.0, 0.232], ["N", 0.6667, 0.1667, 0.232], ["N", 0.8333, 0.5, 0.232], ["N", 0.0, 0.8333, 0.232], ["N", 1.0, 0.3333, 0.232], ["H", 0.3333, 1.0, 0.2535], ["H", 0.1667, 0.1667, 0.2535], ["H", 0.3333, 0.5, 0.2535], ["H", 0.5, 0.8333, 0.2535], ["H", 0.6667, 0.6667, 0.2535], ["H", 0.6667, 0.1667, 0.2535], ["H", 0.8333, 0.5, 0.2535], ["H", 0.0, 0.8333, 0.2535], ["H", 1.0, 0.3333, 0.2535], ["Mg", 0.6112, 0.2489, 0.7578], ["O", 0.5965, 0.0261, 0.8087], ["O", 0.1613, 0.3391, 0.6305], ["Mg", 0.3346, 0.9996, 0.6489], ["O", 0.9951, 0.7051, 0.8408], ["O", 0.6576, 0.7254, 0.793], ["O", 0.2754, 0.6243, 0.7284], ["Mg", 0.8045, 0.495, 0.6494], ["Mg", 0.1239, 0.8849, 0.7094], ["Mg", 0.5712, 0.2834, 0.7018], ["O", 0.1094, 0.296, 0.736], ["Mg", 0.2154, 0.6872, 0.7617], ["O", 0.0705, 0.1682, 0.8915], ["Mg", 0.4459, 0.3646, 0.7914], ["O", 0.6463, 0.8397, 0.6291], ["Mg", 0.6704, 0.5777, 0.9336], ["O", 0.3702, 0.4453, 0.8191], ["Mg", 0.3239, 0.0402, 0.7581], ["Mg", 0.5967, 0.5547, 0.7102], ["O", 0.8234, 0.3335, 0.6752], ["Mg", 0.8358, 0.8422, 0.9332], ["B", 0.9955, 0.0338, 0.9015], ["O", 0.6378, 0.4652, 0.8063], ["Mg", 0.921, 0.2638, 0.7329], ["Mg", 0.0053, 0.8041, 0.7624], ["Mg", 0.9916, 0.3571, 0.6493], ["O", 0.8988, 0.9857, 0.9655], ["Mg", 0.024, 0.4611, 0.8314], ["O", 0.4999, 0.4666, 0.9601], ["O", 0.6554, 0.4247, 0.7353], ["O", 0.4816, 0.1096, 0.7308], ["O", 0.7117, 0.9751, 0.9406], ["O", 0.3797, 0.1277, 0.9596], ["Mg", 0.6699, 0.9019, 0.7031], ["O", 0.995, 0.8501, 0.8038], ["Mg", 0.8336, 0.319, 0.8787], ["Mg", 0.6298, 0.6094, 0.8289], ["O", 0.8854, 0.6039, 0.7703], ["Mg", 0.8764, 0.0572, 0.6493], ["O", 0.1811, 0.3306, 0.9589], ["Mg", 0.6694, 0.9965, 0.8445], ["B", 0.2499, 0.3443, 0.8316], ["Mg", 0.0857, 0.3082, 0.9216], ["O", 0.5039, 0.5377, 0.7642], ["O", 0.846, 0.0495, 0.7234], ["O", 0.3382, 0.158, 0.6297], ["O", 0.1464, 0.3789, 0.8368], ["Mg", 0.3022, 0.5865, 0.8161], ["Mg", 0.5231, 0.3081, 0.9425], ["O", 0.8935, 0.2701, 0.914], ["Mg", 0.2751, 0.8593, 0.8797], ["Mg", 0.8399, 0.3316, 0.947], ["Mg", 0.9955, 0.8372, 0.6454], ["O", 0.4432, 0.1899, 0.7843], ["Mg", 0.8992, 0.451, 0.7836], ["O", 0.1281, 0.5901, 0.8], ["O", 0.4963, 0.2021, 0.8476], ["O", 0.6747, 0.9918, 0.6663], ["Mg", 0.5227, 0.8121, 0.9329], ["O", 0.8466, 0.6806, 0.9068], ["Mg", 0.8801, 0.5759, 0.729], ["Mg", 0.1448, 0.6484, 0.7026], ["Mg", 0.4413, 0.0634, 0.8157], ["O", 0.4337, 0.8201, 0.8948], ["Mg", 0.9811, 0.6916, 0.937], ["Mg", 0.6673, 0.1814, 0.6497], ["Mg", 0.8377, 0.9072, 0.8059], ["O", 0.9322, 0.5794, 0.6846], ["Mg", 0.028, 0.1727, 0.8507], ["B", 0.9351, 0.7732, 0.8285], ["B", 0.7835, 0.9936, 0.7495], ["O", 0.644, 0.9168, 0.7503], ["O", 0.6928, 0.3562, 0.9633], ["Mg", 0.5043, 0.8927, 0.7784], ["O", 0.8762, 0.0264, 0.7716], ["O", 0.8297, 0.6899, 0.9608], ["O", 0.4274, 0.6906, 0.7848], ["O", 0.3282, 0.6699, 0.6284], ["O", 0.0032, 0.5212, 0.9588], ["O", 0.8538, 0.9559, 0.8944], ["O", 0.8223, 0.6683, 0.6312], ["Mg", 0.0446, 0.1049, 0.7414], ["O", 0.0038, 0.4821, 0.8696], ["Mg", 0.4382, 0.9751, 0.7002], ["O", 0.1634, 0.5228, 0.6744], ["O", 0.2472, 0.8586, 0.684], ["O", 0.0294, 0.2088, 0.67], ["O", 0.5765, 0.4076, 0.908], ["O", 0.4695, 0.8154, 0.7058], ["O", 0.9866, 0.5121, 0.629], ["Mg", 0.4791, 0.3337, 0.6476], ["O", 0.311, 0.8777, 0.7806], ["O", 0.1289, 0.7066, 0.9046], ["O", 0.3311, 0.6813, 0.8544], ["B", 0.5279, 0.6534, 0.7793], ["O", 0.6539, 0.3335, 0.6289], ["O", 0.8508, 0.1761, 0.9678], ["O", 0.8216, 0.777, 0.8396], ["O", 0.1631, 0.8358, 0.6298], ["O", 0.2278, 0.503, 0.9155], ["O", 0.9652, 0.8591, 0.6867], ["O", 0.6248, 0.7172, 0.9219], ["O", 0.2822, 0.9323, 0.8409], ["Mg", 0.2231, 0.4224, 0.7064], ["O", 0.9728, 0.9823, 0.6289], ["B", 0.8397, 0.7836, 0.6999], ["Mg", 0.9396, 0.6189, 0.8785], ["O", 0.5526, 0.144, 0.9274], ["Mg", 0.2974, 0.1086, 0.8567], ["Mg", 0.6706, 0.3528, 0.8327], ["Mg", 0.3275, 0.5194, 0.6495], ["B", 0.4761, 0.0773, 0.9499], ["Mg", 0.765, 0.0725, 0.9046], ["O", 0.8004, 0.2658, 0.7642], ["Mg", 0.1642, 0.7911, 0.8141], ["Mg", 0.1669, 0.6663, 0.6448], ["O", 0.0949, 0.7296, 0.7351], ["Mg", 0.6577, 0.6667, 0.6482], ["O", 0.4797, 0.9728, 0.9638], ["O", 0.6066, 0.5476, 0.8677], ["O", 0.8346, 0.1869, 0.6284], ["Mg", 0.3533, 0.4984, 0.9435], ["O", 0.0427, 0.9764, 0.9208], ["Mg", 0.5252, 0.1493, 0.8861], ["Mg", 0.187, 0.5738, 0.8835], ["O", 0.28, 0.3354, 0.672], ["O", 0.6134, 0.4525, 0.6778], ["Mg", 0.2182, 0.9908, 0.9306], ["B", 0.3977, 0.6776, 0.7128], ["O", 0.684, 0.1225, 0.8745], ["O", 0.2174, 0.2111, 0.8381], ["O", 0.3169, 0.0414, 0.8947], ["O", 0.7375, 0.4291, 0.8724], ["B", 0.9021, 0.4456, 0.692], ["O", 0.5832, 0.8006, 0.8597], ["O", 0.4995, 0.1333, 0.6736], ["B", 0.8206, 0.0471, 0.958], ["O", 0.8593, 0.0696, 0.829], ["B", 0.1571, 0.2778, 0.6577], ["O", 0.5284, 0.9824, 0.629], ["B", 0.6082, 0.9301, 0.6412], ["Mg", 0.7175, 0.7472, 0.8822], ["Mg", 0.7963, 0.1618, 0.7989], ["O", 0.1563, 0.8281, 0.9581], ["B", 0.4534, 0.7658, 0.8697], ["O", 0.4327, 0.5808, 0.7034], ["B", 0.6377, 0.4618, 0.8825], ["O", 0.7157, 0.7584, 0.6871], ["Mg", 0.1909, 0.638, 0.939], ["O", 0.1343, 0.9929, 0.7442], ["O", 0.3656, 0.6758, 0.9599], ["Mg", 0.696, 0.5638, 0.77], ["O", 0.8366, 0.3414, 0.8193], ["O", 0.8235, 0.7261, 0.7266], ["O", 0.9467, 0.4388, 0.7184], ["O", 0.4905, 0.5117, 0.6304]]}, "structure_after_r2scan": {"lattice_angstrom": [[9.567, 5.524, 0.0], [-9.567, 5.524, 0.0], [0.0, 0.0, 47.534]], "sites_fractional": [["Ga", 0.998, 0.5018, 0.5901], ["Ga", 0.1652, 0.8323, 0.5901], ["Ga", 0.9962, 0.9986, 0.5898], ["Ga", 0.1652, 0.3305, 0.5903], ["Ga", 0.3321, 0.6657, 0.5907], ["Ga", 0.3308, 0.1643, 0.5911], ["Ga", 0.4958, 0.5003, 0.5917], ["Ga", 0.6645, 0.8368, 0.5895], ["Ga", 0.4999, 0.9963, 0.5884], ["Ga", 0.661, 0.3332, 0.5904], ["Ga", 0.8293, 0.6651, 0.5914], ["Ga", 0.8318, 0.1708, 0.5898], ["N", 0.1657, 0.6668, 0.5766], ["N", 0.3334, 0.9981, 0.5768], ["N", 0.1644, 0.1647, 0.5769], ["N", 0.3303, 0.498, 0.577], ["N", 0.4976, 0.8306, 0.5757], ["N", 0.4958, 0.3347, 0.577], ["N", 0.6644, 0.6685, 0.578], ["N", 0.8306, 0.0027, 0.5763], ["N", 0.6634, 0.1672, 0.5765], ["N", 0.8296, 0.5, 0.5769], ["N", 0.9968, 0.8304, 0.5769], ["N", 0.0007, 0.3353, 0.5769], ["Ga", 0.1668, 0.6668, 0.5359], ["Ga", 0.3332, 0.9999, 0.5358], ["Ga", 0.1667, 0.1667, 0.536], ["Ga", 0.3332, 0.4997, 0.5361], ["Ga", 0.4994, 0.8325, 0.5352], ["Ga", 0.4993, 0.3337, 0.5362], ["Ga", 0.6664, 0.6666, 0.5363], ["Ga", 0.8331, 0.0005, 0.5356], ["Ga", 0.6665, 0.1672, 0.5356], ["Ga", 0.8329, 0.5002, 0.536], ["Ga", 0.9994, 0.8325, 0.536], ["Ga", 0.0005, 0.3339, 0.5359], ["N", 0.0, 0.5, 0.5222], ["N", 0.1667, 0.8333, 0.5222], ["N", 0.0, 0.0, 0.5222], ["N", 0.1667, 0.3333, 0.5222], ["N", 0.3333, 0.6667, 0.5222], ["N", 0.3333, 0.1667, 0.5222], ["N", 0.5, 0.5, 0.5222], ["N", 0.6667, 0.8333, 0.5222], ["N", 0.5, 0.0, 0.5222], ["N", 0.6667, 0.3333, 0.5222], ["N", 0.8333, 0.6667, 0.5222], ["N", 0.8333, 0.1667, 0.5222], ["Ga", 0.0, 0.5, 0.481], ["Ga", 0.1667, 0.8333, 0.481], ["Ga", 0.0, 0.0, 0.481], ["Ga", 0.1667, 0.3333, 0.481], ["Ga", 0.3333, 0.6667, 0.481], ["Ga", 0.3333, 0.1667, 0.481], ["Ga", 0.5, 0.5, 0.481], ["Ga", 0.6667, 0.8333, 0.481], ["Ga", 0.5, 0.0, 0.481], ["Ga", 0.6667, 0.3333, 0.481], ["Ga", 0.8333, 0.6667, 0.481], ["Ga", 0.8333, 0.1667, 0.481], ["N", 0.1667, 0.6667, 0.4675], ["N", 0.3333, 1.0, 0.4675], ["N", 0.1667, 0.1667, 0.4675], ["N", 0.3333, 0.5, 0.4675], ["N", 0.5, 0.8333, 0.4675], ["N", 0.5, 0.3333, 0.4675], ["N", 0.6667, 0.6667, 0.4675], ["N", 0.8333, 1.0, 0.4675], ["N", 0.6667, 0.1667, 0.4675], ["N", 0.8333, 0.5, 0.4675], ["N", 0.0, 0.8333, 0.4675], ["N", 1.0, 0.3333, 0.4675], ["Ga", 0.1667, 0.6667, 0.4263], ["Ga", 0.3333, 1.0, 0.4263], ["Ga", 0.1667, 0.1667, 0.4263], ["Ga", 0.3333, 0.5, 0.4263], ["Ga", 0.5, 0.8333, 0.4263], ["Ga", 0.5, 0.3333, 0.4263], ["Ga", 0.6667, 0.6667, 0.4263], ["Ga", 0.8333, 1.0, 0.4263], ["Ga", 0.6667, 0.1667, 0.4263], ["Ga", 0.8333, 0.5, 0.4263], ["Ga", 0.0, 0.8333, 0.4263], ["Ga", 1.0, 0.3333, 0.4263], ["N", 0.0, 0.5, 0.4129], ["N", 0.1667, 0.8333, 0.4129], ["N", 0.0, 0.0, 0.4129], ["N", 0.1667, 0.3333, 0.4129], ["N", 0.3333, 0.6667, 0.4129], ["N", 0.3333, 0.1667, 0.4129], ["N", 0.5, 0.5, 0.4129], ["N", 0.6667, 0.8333, 0.4129], ["N", 0.5, 0.0, 0.4129], ["N", 0.6667, 0.3333, 0.4129], ["N", 0.8333, 0.6667, 0.4129], ["N", 0.8333, 0.1667, 0.4129], ["Ga", 0.0, 0.5, 0.3717], ["Ga", 0.1667, 0.8333, 0.3717], ["Ga", 0.0, 0.0, 0.3717], ["Ga", 0.1667, 0.3333, 0.3717], ["Ga", 0.3333, 0.6667, 0.3717], ["Ga", 0.3333, 0.1667, 0.3717], ["Ga", 0.5, 0.5, 0.3717], ["Ga", 0.6667, 0.8333, 0.3717], ["Ga", 0.5, 0.0, 0.3717], ["Ga", 0.6667, 0.3333, 0.3717], ["Ga", 0.8333, 0.6667, 0.3717], ["Ga", 0.8333, 0.1667, 0.3717], ["N", 0.1667, 0.6667, 0.3582], ["N", 0.3333, 1.0, 0.3582], ["N", 0.1667, 0.1667, 0.3582], ["N", 0.3333, 0.5, 0.3582], ["N", 0.5, 0.8333, 0.3582], ["N", 0.5, 0.3333, 0.3582], ["N", 0.6667, 0.6667, 0.3582], ["N", 0.8333, 1.0, 0.3582], ["N", 0.6667, 0.1667, 0.3582], ["N", 0.8333, 0.5, 0.3582], ["N", 0.0, 0.8333, 0.3582], ["N", 1.0, 0.3333, 0.3582], ["H", 0.3333, 1.0, 0.3368], ["H", 0.1667, 0.1667, 0.3368], ["H", 0.3333, 0.5, 0.3368], ["H", 0.5, 0.8333, 0.3368], ["H", 0.6667, 0.6667, 0.3368], ["H", 0.6667, 0.1667, 0.3368], ["H", 0.8333, 0.5, 0.3368], ["H", 0.0, 0.8333, 0.3368], ["H", 1.0, 0.3333, 0.3368], ["Ga", 0.0055, 0.5068, 0.9975], ["Ga", 0.1682, 0.8347, 0.9967], ["Ga", 0.9941, 0.0002, 0.9998], ["Ga", 0.1674, 0.3302, 0.9963], ["Ga", 0.3407, 0.667, 0.9981], ["Ga", 0.3397, 0.1593, 0.9988], ["Ga", 0.5009, 0.4928, 0.9986], ["Ga", 0.6701, 0.833, 0.0082], ["Ga", 0.5011, 0.9977, 0.0017], ["Ga", 0.6753, 0.3399, 0.0004], ["Ga", 0.8369, 0.6701, 0.9985], ["Ga", 0.837, 0.1731, 0.0057], ["N", 0.174, 0.6705, 0.0116], ["N", 0.3328, 0.9949, 0.0137], ["N", 0.1698, 0.1631, 0.0109], ["N", 0.3358, 0.4977, 0.012], ["N", 0.5022, 0.8321, 0.0142], ["N", 0.5012, 0.3285, 0.0132], ["N", 0.6663, 0.663, 0.0133], ["N", 0.8336, 0.0023, 0.0167], ["N", 0.6657, 0.1677, 0.0146], ["N", 0.8414, 0.5074, 0.0136], ["N", 0.0024, 0.8376, 0.0125], ["N", 0.0085, 0.3414, 0.0134], ["Ga", 0.1673, 0.6674, 0.0532], ["Ga", 0.3316, 0.9989, 0.0545], ["Ga", 0.1677, 0.1668, 0.0534], ["Ga", 0.3333, 0.4994, 0.0534], ["Ga", 0.4979, 0.8327, 0.0556], ["Ga", 0.4997, 0.3321, 0.0543], ["Ga", 0.6667, 0.6633, 0.0551], ["Ga", 0.835, 0.0012, 0.057], ["Ga", 0.6655, 0.1672, 0.0553], ["Ga", 0.8353, 0.5013, 0.0543], ["Ga", 0.001, 0.8338, 0.0537], ["Ga", 0.0038, 0.3374, 0.0544], ["N", 0.0, 0.5, 0.0681], ["N", 0.1667, 0.8333, 0.0681], ["N", 0.0, 0.0, 0.0681], ["N", 0.1667, 0.3333, 0.0681], ["N", 0.3333, 0.6667, 0.0681], ["N", 0.3333, 0.1667, 0.0681], ["N", 0.5, 0.5, 0.0681], ["N", 0.6667, 0.8333, 0.0681], ["N", 0.5, 0.0, 0.0681], ["N", 0.6667, 0.3333, 0.0681], ["N", 0.8333, 0.6667, 0.0681], ["N", 0.8333, 0.1667, 0.0681], ["Ga", 0.0, 0.5, 0.1093], ["Ga", 0.1667, 0.8333, 0.1093], ["Ga", 0.0, 0.0, 0.1093], ["Ga", 0.1667, 0.3333, 0.1093], ["Ga", 0.3333, 0.6667, 0.1093], ["Ga", 0.3333, 0.1667, 0.1093], ["Ga", 0.5, 0.5, 0.1093], ["Ga", 0.6667, 0.8333, 0.1093], ["Ga", 0.5, 0.0, 0.1093], ["Ga", 0.6667, 0.3333, 0.1093], ["Ga", 0.8333, 0.6667, 0.1093], ["Ga", 0.8333, 0.1667, 0.1093], ["N", 0.1667, 0.6667, 0.1227], ["N", 0.3333, 1.0, 0.1227], ["N", 0.1667, 0.1667, 0.1227], ["N", 0.3333, 0.5, 0.1227], ["N", 0.5, 0.8333, 0.1227], ["N", 0.5, 0.3333, 0.1227], ["N", 0.6667, 0.6667, 0.1227], ["N", 0.8333, 1.0, 0.1227], ["N", 0.6667, 0.1667, 0.1227], ["N", 0.8333, 0.5, 0.1227], ["N", 0.0, 0.8333, 0.1227], ["N", 1.0, 0.3333, 0.1227], ["Ga", 0.1667, 0.6667, 0.1639], ["Ga", 0.3333, 1.0, 0.1639], ["Ga", 0.1667, 0.1667, 0.1639], ["Ga", 0.3333, 0.5, 0.1639], ["Ga", 0.5, 0.8333, 0.1639], ["Ga", 0.5, 0.3333, 0.1639], ["Ga", 0.6667, 0.6667, 0.1639], ["Ga", 0.8333, 1.0, 0.1639], ["Ga", 0.6667, 0.1667, 0.1639], ["Ga", 0.8333, 0.5, 0.1639], ["Ga", 0.0, 0.8333, 0.1639], ["Ga", 1.0, 0.3333, 0.1639], ["N", 0.0, 0.5, 0.1774], ["N", 0.1667, 0.8333, 0.1774], ["N", 0.0, 0.0, 0.1774], ["N", 0.1667, 0.3333, 0.1774], ["N", 0.3333, 0.6667, 0.1774], ["N", 0.3333, 0.1667, 0.1774], ["N", 0.5, 0.5, 0.1774], ["N", 0.6667, 0.8333, 0.1774], ["N", 0.5, 0.0, 0.1774], ["N", 0.6667, 0.3333, 0.1774], ["N", 0.8333, 0.6667, 0.1774], ["N", 0.8333, 0.1667, 0.1774], ["Ga", 0.0, 0.5, 0.2186], ["Ga", 0.1667, 0.8333, 0.2186], ["Ga", 0.0, 0.0, 0.2186], ["Ga", 0.1667, 0.3333, 0.2186], ["Ga", 0.3333, 0.6667, 0.2186], ["Ga", 0.3333, 0.1667, 0.2186], ["Ga", 0.5, 0.5, 0.2186], ["Ga", 0.6667, 0.8333, 0.2186], ["Ga", 0.5, 0.0, 0.2186], ["Ga", 0.6667, 0.3333, 0.2186], ["Ga", 0.8333, 0.6667, 0.2186], ["Ga", 0.8333, 0.1667, 0.2186], ["N", 0.1667, 0.6667, 0.232], ["N", 0.3333, 1.0, 0.232], ["N", 0.1667, 0.1667, 0.232], ["N", 0.3333, 0.5, 0.232], ["N", 0.5, 0.8333, 0.232], ["N", 0.5, 0.3333, 0.232], ["N", 0.6667, 0.6667, 0.232], ["N", 0.8333, 1.0, 0.232], ["N", 0.6667, 0.1667, 0.232], ["N", 0.8333, 0.5, 0.232], ["N", 0.0, 0.8333, 0.232], ["N", 1.0, 0.3333, 0.232], ["H", 0.3333, 1.0, 0.2535], ["H", 0.1667, 0.1667, 0.2535], ["H", 0.3333, 0.5, 0.2535], ["H", 0.5, 0.8333, 0.2535], ["H", 0.6667, 0.6667, 0.2535], ["H", 0.6667, 0.1667, 0.2535], ["H", 0.8333, 0.5, 0.2535], ["H", 0.0, 0.8333, 0.2535], ["H", 1.0, 0.3333, 0.2535], ["Mg", 0.623, 0.2479, 0.7579], ["O", 0.6011, 0.0209, 0.8099], ["O", 0.163, 0.3344, 0.63], ["Mg", 0.3381, 0.9956, 0.6481], ["O", 0.9958, 0.6853, 0.8403], ["O", 0.6619, 0.7172, 0.7942], ["O", 0.2817, 0.6085, 0.7273], ["Mg", 0.8214, 0.4923, 0.6477], ["Mg", 0.1391, 0.8691, 0.7073], ["Mg", 0.5774, 0.2861, 0.7025], ["O", 0.1147, 0.2851, 0.7337], ["Mg", 0.2326, 0.6893, 0.7603], ["O", 0.0787, 0.1618, 0.8875], ["Mg", 0.4446, 0.3067, 0.8093], ["O", 0.6597, 0.8648, 0.6291], ["Mg", 0.6774, 0.5763, 0.9337], ["O", 0.3815, 0.4488, 0.8185], ["Mg", 0.34, 0.0368, 0.756], ["Mg", 0.6015, 0.5626, 0.713], ["O", 0.8216, 0.3285, 0.6745], ["Mg", 0.8439, 0.8441, 0.9323], ["B", 0.0018, 0.0302, 0.899], ["O", 0.6387, 0.455, 0.807], ["Mg", 0.9273, 0.2548, 0.7338], ["Mg", 0.9995, 0.8124, 0.7595], ["Mg", 0.9949, 0.3505, 0.6491], ["O", 0.9076, 0.9894, 0.9645], ["Mg", 0.0403, 0.469, 0.8317], ["O", 0.5036, 0.4657, 0.9603], ["O", 0.6639, 0.4204, 0.7356], ["O", 0.5044, 0.107, 0.73], ["O", 0.7159, 0.9688, 0.9398], ["O", 0.3858, 0.1277, 0.9588], ["Mg", 0.6818, 0.8986, 0.7023], ["O", 0.012, 0.8438, 0.8049], ["Mg", 0.8455, 0.3094, 0.8768], ["Mg", 0.6308, 0.605, 0.8281], ["O", 0.8875, 0.6051, 0.7708], ["Mg", 0.867, 0.0434, 0.647], ["O", 0.1805, 0.3257, 0.9584], ["Mg", 0.6807, 0.9836, 0.8429], ["B", 0.2584, 0.3466, 0.8296], ["Mg", 0.091, 0.3006, 0.9193], ["O", 0.5596, 0.6032, 0.7518], ["O", 0.8547, 0.0393, 0.7232], ["O", 0.3371, 0.152, 0.6287], ["O", 0.1502, 0.3708, 0.8352], ["Mg", 0.3206, 0.5928, 0.8129], ["Mg", 0.5274, 0.3076, 0.9422], ["O", 0.8972, 0.2585, 0.9131], ["Mg", 0.2925, 0.8604, 0.8793], ["Mg", 0.841, 0.326, 0.9454], ["Mg", 0.9965, 0.8353, 0.6439], ["O", 0.4543, 0.1767, 0.784], ["Mg", 0.9145, 0.4586, 0.7842], ["O", 0.1393, 0.5885, 0.7988], ["O", 0.4928, 0.2081, 0.8437], ["O", 0.6468, 0.985, 0.6686], ["Mg", 0.5282, 0.8029, 0.9314], ["O", 0.8556, 0.6705, 0.9068], ["Mg", 0.8867, 0.5708, 0.7298], ["Mg", 0.1432, 0.6254, 0.7033], ["Mg", 0.4408, 0.0445, 0.8144], ["O", 0.4441, 0.8116, 0.8933], ["Mg", 0.9861, 0.6883, 0.938], ["Mg", 0.6649, 0.1831, 0.6498], ["Mg", 0.8484, 0.8936, 0.8033], ["O", 0.9363, 0.5721, 0.6847], ["Mg", 0.0374, 0.1652, 0.8461], ["B", 0.9442, 0.7633, 0.8286], ["B", 0.8144, 0.9743, 0.7499], ["O", 0.6871, 0.9348, 0.7592], ["O", 0.6988, 0.3578, 0.9627], ["Mg", 0.5188, 0.8986, 0.777], ["O", 0.9166, 0.9628, 0.7645], ["O", 0.835, 0.6926, 0.9608], ["O", 0.4411, 0.6948, 0.7811], ["O", 0.3329, 0.6673, 0.6287], ["O", 0.0066, 0.5187, 0.9579], ["O", 0.8591, 0.9523, 0.8931], ["O", 0.8236, 0.6612, 0.6313], ["Mg", 0.0652, 0.0948, 0.734], ["O", 0.0147, 0.4785, 0.8706], ["Mg", 0.4601, 0.9746, 0.6982], ["O", 0.1613, 0.5092, 0.6738], ["O", 0.2653, 0.8428, 0.6822], ["O", 0.0256, 0.1939, 0.6681], ["O", 0.5718, 0.4081, 0.9084], ["O", 0.4891, 0.8177, 0.7141], ["O", 0.9949, 0.5097, 0.6287], ["Mg", 0.4718, 0.3197, 0.6496], ["O", 0.3246, 0.8774, 0.7805], ["O", 0.1442, 0.7085, 0.9044], ["O", 0.3421, 0.6737, 0.8527], ["B", 0.5539, 0.6753, 0.7744], ["O", 0.6567, 0.3361, 0.6289], ["O", 0.8461, 0.1714, 0.9672], ["O", 0.8325, 0.7719, 0.8393], ["O", 0.1639, 0.8324, 0.6293], ["O", 0.2345, 0.4961, 0.9147], ["O", 0.9853, 0.861, 0.6848], ["O", 0.6367, 0.7159, 0.9206], ["O", 0.2843, 0.9236, 0.8406], ["Mg", 0.2299, 0.4175, 0.7053], ["O", 0.9724, 0.978, 0.6273], ["B", 0.8611, 0.7869, 0.6986], ["Mg", 0.9574, 0.6185, 0.8794], ["O", 0.5611, 0.1466, 0.9265], ["Mg", 0.2961, 0.0978, 0.8561], ["Mg", 0.6876, 0.3561, 0.8336], ["Mg", 0.3327, 0.5176, 0.6508], ["B", 0.4846, 0.0791, 0.949], ["Mg", 0.7636, 0.0626, 0.9034], ["O", 0.8147, 0.2691, 0.7657], ["Mg", 0.1668, 0.7871, 0.8119], ["Mg", 0.1757, 0.6689, 0.6463], ["O", 0.1027, 0.7177, 0.7348], ["Mg", 0.6543, 0.6251, 0.6537], ["O", 0.4882, 0.9753, 0.9631], ["O", 0.6248, 0.5405, 0.8663], ["O", 0.8293, 0.1813, 0.6285], ["Mg", 0.3542, 0.4905, 0.9437], ["O", 0.0506, 0.9755, 0.9187], ["Mg", 0.5414, 0.1623, 0.884], ["Mg", 0.2018, 0.5733, 0.8827], ["O", 0.278, 0.3228, 0.6714], ["O", 0.6098, 0.4561, 0.6791], ["Mg", 0.2245, 0.9875, 0.9292], ["B", 0.4083, 0.6752, 0.713], ["O", 0.6885, 0.1134, 0.8722], ["O", 0.2345, 0.2112, 0.8335], ["O", 0.3306, 0.0431, 0.8937], ["O", 0.7253, 0.3951, 0.8753], ["B", 0.901, 0.4369, 0.6921], ["O", 0.5929, 0.7889, 0.8584], ["O", 0.4954, 0.1414, 0.6731], ["B", 0.8232, 0.0449, 0.9574], ["O", 0.8679, 0.0617, 0.8244], ["B", 0.1557, 0.2668, 0.6567], ["O", 0.518, 0.9833, 0.6287], ["B", 0.5989, 0.9334, 0.6416], ["Mg", 0.7303, 0.7408, 0.8807], ["Mg", 0.7944, 0.1646, 0.8002], ["O", 0.1587, 0.8313, 0.9581], ["B", 0.4636, 0.7562, 0.8683], ["O", 0.4389, 0.5888, 0.6968], ["B", 0.6405, 0.4516, 0.8832], ["O", 0.735, 0.7631, 0.6866], ["Mg", 0.1943, 0.6274, 0.938], ["O", 0.1614, 0.991, 0.7391], ["O", 0.3693, 0.6711, 0.9594], ["Mg", 0.6908, 0.5484, 0.7703], ["O", 0.8502, 0.3448, 0.821], ["O", 0.851, 0.7313, 0.7248], ["O", 0.946, 0.4259, 0.7182], ["O", 0.4902, 0.5036, 0.6307]]}, "definitions": "The barrier for holes is the channel's valence edge less the insulator's, and that for electrons is the insulator's conduction edge less the channel's. By our own rule, the glass's valence edge passes over one filled level for every 20 anions, which in oxides usually puts it 0.2 to 0.7 eV under the highest, and with nitrogen can put it further. Its conduction edge passes over up to as many empty levels that are spread over fewer than ten atoms.", "run_times": ["r²SCAN and HSE06 on the channel's crystal (4 atoms): 11 s on 16 vCPUs (Intel Xeon).", "melt, quench and vibrations of the glass with PET-MAD, 6 runs (126 atoms): 6,034 to 6,308 s each on 4 vCPUs (AMD EPYC).", "r²SCAN relaxation of the glass in the DFT code, 6 runs (126 atoms): 166 to 426 s each on 16 vCPUs (AMD EPYC).", "levels of the glass in the DFT code, once with HSE06 and twice with dielectric-dependent PBE0, 6 runs (126 atoms): 263 to 606 s each on 16 vCPUs (AMD EPYC, Intel Xeon).", "melt and quench of the insulator on the channel with PET-MAD, 10 runs (324 atoms): 1,649 to 8,373 s each on 16 vCPUs (AMD EPYC).", "r²SCAN relaxation of the stack in the DFT code, 10 runs (414 atoms): 363 to 1,148 s each on 16 vCPUs (AMD EPYC, Intel Xeon)."]}